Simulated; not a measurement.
{"formula": "LaRh2P2", "space_group": "P4/nmm", "property": "surface energy and work function", "of": {"face": "(0 0 1)", "terminations": ["half a plane of P, with La at 1.16 Å beneath it as cut", "half a plane of P, with 2 Rh at 1.32 Å beneath it as cut"]}, "method": {"name": "r²SCAN on a slab", "program": "dft", "known_error": "In our r²SCAN tests, work functions were 0.2 eV too low on average and up to 0.7 (37 faces of 16 crystals), and five elements' mean surface energies within 21% of measurement; compounds' are untested."}, "notes": ["The surface stress is rough: in our test on one face of a metal, it went from 0.8 to 1.9 N/m with the mesh and the thickness.", "The cut leaves half of one plane on each side, and a face that ends in a whole plane can have very different values.", "The slab's two sides differ, so its energy and stress are their means, and any pair of numbers is in the order of the terminations.", "The slab is bare and stoichiometric. A learned potential (PET-OMat) chose its cut and starting positions, from which r²SCAN relaxed it, with its middle held. A reconstruction may have been missed, and no other thickness was tried."], "values": {"mean_surface_energy_J_per_m2": 1.35, "work_function_eV": [3.95, 4.79], "mean_tensile_surface_stress_averaged_over_directions_N_per_m": 0.1, "outer_atoms_move_out_from_slab_middle_A": [{"P": -0.12}, {"P": -0.44}]}, "structure": {"origin_choice": 2, "cell": {"a": 4.201, "c": 9.608}, "sites": [["La", "2c", 0.25, 0.25, 0.2581], ["Rh", "2a", 0.75, 0.25, 0], ["Rh", "2c", 0.25, 0.25, 0.6093], ["P", "2b", 0.75, 0.25, 0.5], ["P", "2c", 0.25, 0.25, 0.8632]], "relaxed_in": "r²SCAN", "starting_structure": "a calculated one from the Materials Project", "slab": {"atoms": 40, "thickness_A": 19.2, "surface_cell": {"a": 5.94, "b": 5.94, "gamma": 90.0}}}, "ground_state": {"method": "r²SCAN", "program": "dft", "energy_above_hull_meV_per_atom": 2, "magnetic_order": "none"}, "notes_on_the_results": {"notes": ["The cut breaks 22.7 La–Rh (3.25 Å), 14.2 Rh–P (2.44 to 2.48 Å) and 11.3 La–P (3.19 Å) bonds per nm², for the two new faces together.", "Another cut of this face gives 1.57 J/m², as the mean of its two sides."]}, "run_times": {"this_property": ["The learned potential PET-OMat, first guess at the structure, which DFT may not use (10 atoms): 9 s on 4 vCPUs (Intel Xeon).", "The learned potential PET-OMat, screening and relaxations of candidate slabs, 3 runs (at most 112 atoms): from 32 s (1 face) to 2.5 min (13 faces) on 16 vCPUs (Intel Xeon), summing to 3.7 min.", "r²SCAN relaxation in a fixed cell, 5 runs (cell with vacuum): from 23 s (20 atoms, 81 k-points, 5 steps) to 52 s (30 atoms, 36 k-points, 6 steps) on 16 vCPUs (AMD EPYC), summing to 3.5 min.", "r²SCAN single point, 9 runs: from 11 s (10 atoms, 1,183 k-points) to 54 s (40 atoms, 100 k-points, cell with vacuum) on 16 vCPUs (AMD EPYC), summing to 4.2 min.", "Together these used 3.0 vCPU-hours.", "These runs were for 5 cuts of its faces together."]}}